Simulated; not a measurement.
{"formula": "KHS2O7", "space_group": "P2_1/c", "property": "elastic stiffness", "method": {"name": "r²SCAN, from the stresses under strains of about 1% with the atoms relaxed, at 0 K", "program": "dft", "known_error": "In our tests of r²SCAN on semiconductors and insulators without moments, the bulk modulus was typically 6% from the measured one (167 crystals), and the shear modulus 4%, mostly too high (57)."}, "notes": ["The constants are the independent ones, in Voigt's notation, with x along a and y in the plane of a and b.", "The first three moduli are a polycrystal's, as Hill's means of Reuss's and Voigt's bounds, and they give the sound speeds and the Debye temperature. The hydrostatic bulk modulus is a single crystal's, in the limit of zero pressure. The minimum conductivity is Cahill's estimate of what vibrations alone would carry in the same solid fully disordered, at high temperature, and isn't the crystal's.", "An elastically stable crystal can still have unstable vibrations.", "The remaining notes are on the crystal's structure and ground state.", "The gap in r²SCAN is typically 20 to 30% too narrow, by our tests."], "values": {"bulk_modulus_GPa": 16.8, "shear_modulus_GPa": 8.5, "young_modulus_GPa": 21.9, "poisson_ratio": 0.28, "elastically_stable": true, "elastic_constants_GPa": {"C11": 26.3, "C12": 9.6, "C13": 12.6, "C22": 28.7, "C23": 13.5, "C33": 26.5, "C44": 9.9, "C55": 11.3, "C66": 8.0, "C15": -1.1, "C25": 3.8, "C35": 3.9, "C46": 0.8}, "density_g_per_cm3": 2.38, "hydrostatic_bulk_modulus_GPa": 16.6, "bulk_modulus_bounds_GPa": [16.6, 17.0], "shear_modulus_bounds_GPa": [8.2, 8.9], "universal_anisotropy_index": 0.45, "bulk_over_shear_modulus": 1.96, "young_moduli_along_x_y_z_GPa": [18.9, 20.8, 16.5], "linear_compressibilities_along_x_y_z_per_TPa": [21.0, 20.4, 19.1], "longitudinal_sound_speed_km_per_s": 3.44, "transverse_sound_speed_km_per_s": 1.89, "mean_sound_speed_km_per_s": 2.11, "debye_temperature_K": 263, "minimum_lattice_thermal_conductivity_W_per_m_K": 0.7}, "structure": {"cell": {"a": 7.229, "b": 10.523, "c": 8.332, "beta": 107.99}, "sites": [["K", "4e", 0.158, 0.2041, 0.0375], ["H", "4e", 0.3971, 0.554, 0.2144], ["S", "4e", 0.1716, 0.5571, 0.8868], ["S", "4e", 0.4076, 0.5986, 0.6696], ["O", "4e", 0.0083, 0.6286, 0.7845], ["O", "4e", 0.1789, 0.0753, 0.3466], ["O", "4e", 0.2286, 0.5989, 0.5349], ["O", "4e", 0.2211, 0.5871, 0.0652], ["O", "4e", 0.3685, 0.6226, 0.8453], ["O", "4e", 0.4415, 0.1868, 0.8276], ["O", "4e", 0.4831, 0.0394, 0.1834]], "relaxed_in": "r²SCAN", "starting_structure": "a calculated one from the Materials Project"}, "ground_state": {"method": "r²SCAN", "program": "dft", "energy_above_hull_meV_per_atom": 0, "magnetic_order": "none"}, "run_times": {"this_property": ["r²SCAN relaxation in a fixed cell for the elastic constants, 2 runs (44 atoms, 40 k-points, 10 steps): 5 to 6 s each on one H100 GPU.", "r²SCAN relaxation in a fixed cell for the elastic constants, 5 runs (44 atoms, 40 k-points): from 30 s (10 steps) to 3.3 min (11 steps) on 16 vCPUs, summing to 6.8 min.", "r²SCAN relaxation in a fixed cell for the elastic constants, 2 runs (44 atoms, 40 k-points, 10 steps): 3.0 to 5.2 min each on 4 vCPUs.", "Together these used 2.4 vCPU-hours and 12 s of an H100."]}}